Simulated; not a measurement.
{"formula": "Ti6O7", "space_group": "P-1", "property": "band gap", "method": {"name": "HSE06, without phonons or spin–orbit coupling", "program": "dft", "known_error": "In our tests HSE06 left no gap in two magnets that are measured to have one of about 1 eV or more."}, "notes": ["The calculation keeps the crystal's symmetry, so it could miss a gap that needs orbitals or charges to order, or atoms to pair.", "The remaining notes are on the crystal's structure and ground state.", "r²SCAN+U can choose the wrong magnetic order, or give one to a crystal that really has none.", "A U can give moments to a compound with one d electron that really has none, as it does the metal SrVO₃, and VO₂, whose ions really pair.", "With a U, an order of the d orbitals can distort a crystal far more than it really does."], "caution": "The crystal's structure or ground state is in some doubt; see the notes after the results.", "values": {"band_gap_eV": 0.0, "sizes_of_the_largest_moments_within_atomic_spheres_μB": {"Ti": 0.43}}, "structure": {"cell": {"a": 5.013, "b": 5.815, "c": 5.838, "alpha": 61.48, "beta": 75.11, "gamma": 75.13}, "sites": [["Ti", "2i", 0.2126, 0.6253, 0.622], ["Ti", "2i", 0.2421, 0.128, 0.6383], ["Ti", "2i", 0.2531, 0.6331, 0.1156], ["O", "1a", 0, 0, 0], ["O", "1b", 0, 0, 0.5], ["O", "1c", 0, 0.5, 0], ["O", "2i", 0.4939, 0.7501, 0.7364], ["O", "2i", 0.4968, 0.7196, 0.2733]], "relaxed_in": "r²SCAN+U (U = 1.4 eV on Ti)", "starting_structure": "a calculated one from the Open Quantum Materials Database"}, "ground_state": {"method": "r²SCAN+U", "program": "dft", "energy_above_hull_meV_per_atom": 48, "band_gap_eV": 0.0, "magnetic_order": "antiferromagnetic"}, "notes_on_the_results": {"notes": ["The remaining notes are on the crystal's structure and ground state.", "The crystal's relaxation began in space group C2/m with 13 atoms in the primitive cell, and didn't keep that symmetry.", "The lowest calculated mixture of competing phases rests on the fitted energy of Ti, with which that metal's compounds are usually off by 0.1 eV for each of its atoms, and seldom by over 0.3. Alloys and other metal-rich compounds of Ti are left out in r²SCAN+U, and one of them might lower the mixture.", "The crystal comes out as a metal with its U, which suits insulators: a U favours moments, and an order of charges or orbitals that would open a gap can be missed."]}, "run_times": {"this_property": ["HSE06 single point with band energies, 2 runs (26 atoms, 60 k-points, bands at 13 k-points, spin-polarised): 16 to 36 min each on 32 vCPUs (AMD EPYC).", "PBEsol+U single point, 2 runs (26 atoms, 12 k-points, spin-polarised): 10 to 13 s each on 4 vCPUs (AMD EPYC).", "PBEsol+U search for the lowest filling of the orbitals (26 atoms, 12 k-points, spin-polarised, light settings): 2.2 min on 4 vCPUs (AMD EPYC).", "Together these used 28 vCPU-hours."]}}